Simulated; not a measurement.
{"formula": "Ca2NiRh", "space_group": "R3m", "property": "magnetocrystalline anisotropy and orbital moments", "method": {"name": "r²SCAN with spin–orbit coupling, in the projected form, by second variation, summed by tetrahedra", "program": "dft", "known_error": "On 20 ferromagnetic metals in our tests, given their measured structures and orders, it had the measured easy direction for 16 and the anisotropy constant within a factor of two for 10, but another order can reverse its sign. r²SCAN has no unique form for spins that can tilt. On 60 random magnets with small cells, in the DFT code but with smearing, older PAW data and coarser k-meshes, the spin–orbit part in its multicollinear form, which we trust less, differed from the projected form's by a median of 21%, and had the other sign for 6. In the projected form, second variation came within 10% of self-consistent runs for 56 of the 58 of those that had both."}, "notes": ["The anisotropy is for 0 K, and includes the dipolar energy. We haven't tested the orbital moments against measurements."], "caution": "Some of these results are doubtful; see the notes after them.", "structure": {"cell": {"a": 4.085, "c": 21.912}, "sites": [["Ca", "3a", 0, 0, 0], ["Ca", "3a", 0, 0, 0.1657], ["Ni", "3a", 0, 0, 0.4159], ["Rh", "3a", 0, 0, 0.7498]], "relaxed_in": "r²SCAN+rVV10", "starting_structure": "a calculated one from the Alexandria database"}, "values": {"anisotropy_constant_MJ_per_m3": 0.041, "anisotropy_energy_meV_per_magnetic_atom": 0.013, "easy_axis": "c", "direction_is_clear_of_the_k_point_error": true, "orbital_moments_μB": {"spins along c": {"Ni": 0.013, "Rh": 0.012}, "spins along a": {"Ni": 0.018, "Rh": 0.025}}}, "ground_state": {"method": "r²SCAN+rVV10", "program": "dft", "energy_above_hull_meV_per_atom": 85, "magnetic_order": "ferromagnetic", "kind_of_order_is_decided_in_this_method": false}, "notes_on_the_results": {"notes": ["Spin–orbit coupling is added to the collinear state by second variation. In r²SCAN the spin moments within atomic spheres are Ni 0.20, Rh 0.12 μB. The magnetic atoms are taken to be those of Ni and Rh.", "The easy axis is c. Spins at right angles to it, along a, cost 0.0134 meV per magnetic atom more, so K = 0.041 MJ/m³, to within about 0.008 from the k-points and how they are summed.", "In meV per magnetic atom, the energy along a less that along c is made of +0.0169 from spin–orbit coupling in second variation with smearing, −0.0033 from removing the smearing and −0.0002 from the dipolar fields between the atoms (without a sample's shape). Half the change in each element's spin–orbit energy is Ca +0.0003, Ni +0.0493, Rh −0.0333. That splits what two elements cause together equally between them, and would add up to the first part if second order were exact.", "Orbital moments are means over a site's atoms, projected on orthogonalised (Löwdin) atomic orbitals, in second variation, and positive where parallel to the atom's spin.", "The elements' parts nearly cancel, so second variation may be far off a self-consistent result.", "The dipolar part is summed over the spin density of the run without spin–orbit coupling. It leaves out each atom's field on itself, taking an atom to be all the points that lie nearest to it. With touching spheres as the atoms, it would be −0.0003 meV per magnetic atom, in place of −0.0002.", "In its projected form, r²SCAN sees the spin density only along the direction that is being tested, so a tilt of the spins away from that direction has no exchange field.", "The finest k-mesh has 3,136 points. The directions' energies are summed on it by tetrahedra, which have no smearing but converge more slowly with the k-mesh. The density, the spin and orbital moments and the elements' shares have a Gaussian smearing of 0.1 eV. The PAW data and the cutoff, of 528 eV, are the defaults of the DFT code.", "The remaining notes are on the crystal's structure and ground state.", "The magnetic order is undecided, since the lowest states are too close to rank with confidence. DFT often gives a metal weak moments that the real one lacks, so this one's may not be real."]}, "run_times": {"this_property": ["r²SCAN single point (4 atoms, 392 k-points, spin-polarised): 23 s on 4 vCPUs (Intel Xeon).", "NumPy and SciPy, dipolar sum over the spin density: 6 s on 4 vCPUs (Intel Xeon).", "r²SCAN single point with force-theorem magnetic anisotropy, continued from the converged state, 2 runs (4 atoms, 392 k-points, spin-polarised): 36 s and 1.9 min (3,136-point k-mesh for the non-self-consistent bands) on 4 vCPUs (Intel Xeon).", "Together these used 12 vCPU-minutes."]}}